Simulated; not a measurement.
{"reaction": "WCl6 + H2 → WHCl5 + HCl", "what": "Exchange of Cl in tungsten hexachloride with H2, in the gas", "about": "Each species is calculated as one uncharged molecule in vacuum, in its lowest form found, whatever its form in a real solid, liquid or vapour. Molecules are chosen to fill series, and some have never been made.", "series": ["Exchange of X in WX6 with H2, in the gas", "Exchange of Cl in WCl6 with a co-reactant, in the gas"], "method": {"program": "The DFT code, in Gaussian basis sets, with all electrons and scalar relativity (X2C).", "structures": "Shapes, conformers and spins were searched with the learned potential OrbMol-v2. The lowest few of each spin were then relaxed in PBE0-D3(BJ), which also gave the harmonic vibrations. That used x2c-TZVPPall on C and H, and the energies' basis on other atoms.", "energies": "Single points on those structures, each with a search for lower electronic states, in x2c-TZVPPall (quadruple zeta from K on) with added diffuse functions, and with no counterpoise correction. Open shells are unrestricted, and so is a singlet where that lowers it. Each species has the spin that is lowest in ωB97M-V, which is the main method. ωB97M(2) is a double hybrid.", "CCSD(T)": "On restricted Hartree–Fock orbitals, in x2c-TZVPPall, plus MP2's change on going to x2c-QZVPPall with added diffuse functions. Hf to Hg instead have cc-pwCVTZ-PP and cc-pwCVQZ-PP, with core potentials. The valence is correlated, with any shells just under it, and the rest is frozen. It isn't extrapolated to a complete basis.", "thermal_terms": "An ideal gas at 1 bar, of rigid rotors with PBE0-D3(BJ)'s unscaled harmonic vibrations. The entropy of modes under about 100 cm⁻¹ is damped by Grimme's formula. Only one conformer counts, so entropies and free energies of floppy molecules are rough. All the methods share these terms, and the spin–orbit shift.", "charges_and_bond_orders": "Intrinsic charges and spin populations come from the DFT code's own form of intrinsic atomic orbitals, and bond orders are Wiberg–Mayer indices in similar orbitals.", "spin_orbit_coupling": "Its shift is that of self-consistent two-component PBE0, in a triple-zeta basis with spin–orbit core potentials on heavy atoms. A light degenerate radical has its first-order lowering instead, and a free F, Cl or Br atom has its hydride's shift plus that lowering (an atom's from the DFT code's built-in PBE atom)."}, "check_against_measurements": "This reaction counts as unchecked, as the check had too few cases like it. On 30 measured exchange enthalpies (nearly all the mean, per ligand, of replacing all of a centre's halides, methyls or hydrides with HF or water), ωB97M-V is off by a mean of 5 kJ/mol (11%), and passes the marks that were set beforehand.", "check_of_the_search": "Of 139 random reactions that were searched again, with 2.5 times the effort and other random starts, 0 of 263 species and 2 of 32 saddles came out over 4 kJ/mol lower. The largest fall in a barrier was 41 kJ/mol (13%). The reaction enthalpies moved by a mean of 0.1 kJ/mol (0.04%). That leaves out 1 whose repeat hadn't ended.", "products_less_reactants": {"enthalpy_at_298_K_kJ_per_mol": {"ωB97M-V": 54.2, "PBE0-D3(BJ)": 70.2, "r²SCAN-D4": 93.6, "ωB97M(2)": 68.2, "CCSD(T)": 64.6}, "agreement": "The 5 values agree on its sign. They span 39 kJ/mol, or 73% of ωB97M-V's.", "its_parts_kJ_per_mol": {"ωB97M-V electronic energy": 48.5, "spin–orbit shift": -1.3, "PBE0-D3(BJ) zero-point energy": 10.7, "heating to 298 K": -3.7}, "PBE0-D3(BJ)_entropy_at_298_K_J_per_mol_K": 59, "ωB97M-V_Gibbs_energy_at_1_bar_kJ_per_mol": {"298 K": 37, "500 K": 25, "700 K": 15}, "D3(BJ)_dispersion's_part_of_PBE0's_value_kJ_per_mol": 8.5}, "barrier": {"path": "One step, in the reactant's spin, in which one molecule of the co-reactant binds to the centre, and passes a hydrogen to the leaving ligand's donor atom. No other mechanism was searched, and one may be faster.", "search": "It's the lowest found in 16 tries with the learned potential OrbMol-v2, refined in PBE0-D3(BJ). It was followed downhill to both sides in PBE0-D3(BJ) too. ", "check_against_measurements": "This kind of step is unchecked, as the check had no such case. A check on 9 measured activation energies (of β-hydride elimination from alkyls of B, Al and Ga, and of the decay of SiH4, Si2H6 and GeH4) missed its marks, as only 5 gave a saddle in PBE0. With ωB97M-V added for such saddles, 9 of the same cases give one, and ωB97M-V is off by a mean of 10 kJ/mol (6.3%), and most on Si2H6, whose saddle lies under its products. Its changes between like molecules are 83% off, and too few are clear for a verdict.", "from_the_separate_reactants_to_the_saddle_without_tunnelling": {"enthalpy_at_298_K_kJ_per_mol": {"ωB97M-V": 122.7, "PBE0-D3(BJ)": 120.1, "r²SCAN-D4": 134.4, "ωB97M(2)": 123.7, "CCSD(T)": 124.2}, "agreement": "The 5 values agree on its sign. They span 14 kJ/mol, or 12% of ωB97M-V's.", "its_parts_kJ_per_mol": {"ωB97M-V electronic energy": 116.0, "spin–orbit shift": 0.2, "PBE0-D3(BJ) zero-point energy": 15.2, "heating to 298 K": -8.7}, "PBE0-D3(BJ)_entropy_at_298_K_J_per_mol_K": -105, "ωB97M-V_Gibbs_energy_at_1_bar_kJ_per_mol": {"298 K": 154, "500 K": 176, "700 K": 199}, "D3(BJ)_dispersion's_part_of_PBE0's_value_kJ_per_mol": -3.9}, "saddle_in_PBE0-D3(BJ)": {"imaginary_wavenumber_cm⁻¹": 92, "breaking": [{"bond": "H–H", "length_Å": 0.879, "order": 0.47}, {"bond": "W–Cl", "length_Å": 2.572, "order": 0.56}], "forming": [{"bond": "Cl–H", "length_Å": 1.753, "order": 0.24}, {"bond": "W–H", "length_Å": 1.859, "order": 0.31}], "moving_hydrogen's_intrinsic_charge_e": 0.12, "centre's_intrinsic_charge_e": 1.25, "atoms_Å": "W 0.000 0.000 0.000; Cl -1.657 -1.547 -0.321; Cl 1.540 -1.086 -1.238; Cl 1.815 1.155 1.105; Cl -1.379 1.629 0.726; Cl 0.214 -1.176 1.939; Cl -0.979 0.611 -2.299; H 0.885 1.469 -0.717; H 0.322 1.345 -1.381"}}, "rates": {"method": "Transition-state theory for this one path, with no tunnelling or recrossing, for a free precursor molecule in 100 Pa of the co-reactant. It's capped where the step or its reverse would outrun the collisions of hard spheres 5 Å across. It's the forward rate alone, in the high-pressure limit, so a small molecule at a reactor's pressure can be far slower, and a surface far faster. The rates aren't checked against measurements, and an error of 10 kJ/mol changes one 8-fold at 300 °C. The methods share their entropies, whose error can be tenfold too, and isn't in the spread.", "200 °C": {"log10_of_the_rate_per_s": {"ωB97M-V": -9.1, "PBE0-D3(BJ)": -8.8, "r²SCAN-D4": -10.4, "ωB97M(2)": -9.2, "CCSD(T)": -9.3}, "spread_across_methods_in_powers_of_ten": 1.6, "in_ωB97M-V": {"set_by": "the saddle", "ΔH_kJ_per_mol": 120, "log10_of_the_prefactor_of_exp(−ΔH/RT)_per_s": 4.1}}, "300 °C": {"log10_of_the_rate_per_s": {"ωB97M-V": -6.7, "PBE0-D3(BJ)": -6.5, "r²SCAN-D4": -7.8, "ωB97M(2)": -6.8, "CCSD(T)": -6.8}, "spread_across_methods_in_powers_of_ten": 1.3, "in_ωB97M-V": {"set_by": "the saddle", "ΔH_kJ_per_mol": 118, "log10_of_the_prefactor_of_exp(−ΔH/RT)_per_s": 4.1}}, "400 °C": {"log10_of_the_rate_per_s": {"ωB97M-V": -5.0, "PBE0-D3(BJ)": -4.8, "r²SCAN-D4": -5.9, "ωB97M(2)": -5.1, "CCSD(T)": -5.1}, "spread_across_methods_in_powers_of_ten": 1.1, "in_ωB97M-V": {"set_by": "the saddle", "ΔH_kJ_per_mol": 118, "log10_of_the_prefactor_of_exp(−ΔH/RT)_per_s": 4.1}}}, "species": [{"species": "WCl6", "name": "tungsten hexachloride", "formula": "Cl6W", "spin": "singlet", "starts_relaxed": {"by the learned potential": 16, "by DFT, until clearly higher": 3}, "in_PBE0-D3(BJ)": {"bonds_to_the_centre": [{"ligand": "Cl", "count": 6, "distances_Å": {"W–Cl": 2.282}, "bond_order": 0.94, "relaxed_force_constant_N_per_m": 225, "ligand's_intrinsic_charge_e": -0.22}], "angles_degrees": {"Cl–W–Cl": [90, 180]}, "centre's_charge_e": {"intrinsic": 1.34, "Bader": 2.61}, "dipole_moment_D": 0.01, "highest_filled_level_eV": -9.13, "orbital_gap_eV": 4.0, "zero_point_energy_kJ_per_mol": 21.4, "entropy_at_298_K_J_per_mol_K": 414, "strongest_harmonic_infrared_bands_[cm⁻¹,km/mol]": [[168, 66], [376, 515]], "atoms_Å": "W 0.000 0.000 0.000; Cl -1.556 -1.599 -0.481; Cl 1.523 -1.087 -1.306; Cl 1.555 1.600 0.483; Cl -1.523 1.087 1.306; Cl 0.686 -1.212 1.808; Cl -0.686 1.213 -1.807"}}, {"species": "H2", "name": "hydrogen", "formula": "H2", "smiles": "[H][H]", "spin": "singlet"}, {"species": "WHCl5", "name": "pentachlorohydridotungsten", "formula": "HCl5W", "spin": "singlet", "starts_relaxed": {"by the learned potential": 16, "by DFT, until clearly higher": 3}, "in_PBE0-D3(BJ)": {"bonds_to_the_centre": [{"ligand": "H", "count": 1, "distances_Å": {"W–H": 1.655}, "bond_order": 0.76, "relaxed_force_constant_N_per_m": 264, "ligand's_intrinsic_charge_e": -0.04}, {"ligand": "Cl", "count": 4, "distances_Å": {"W–Cl": 2.29}, "bond_order": 0.92, "relaxed_force_constant_N_per_m": 158, "ligand's_intrinsic_charge_e": -0.24}, {"ligand": "Cl", "count": 1, "distances_Å": {"W–Cl": 2.249}, "bond_order": 1.06, "relaxed_force_constant_N_per_m": 248, "ligand's_intrinsic_charge_e": -0.17}], "angles_degrees": {"Cl–W–Cl": [83, 85, 89, 90, 123, 124, 145, 146], "Cl–W–H": [71, 73, 132, 133]}, "centre's_charge_e": {"intrinsic": 1.23, "Bader": 2.37}, "dipole_moment_D": 0.79, "highest_filled_level_eV": -8.56, "orbital_gap_eV": 3.87, "zero_point_energy_kJ_per_mol": 40.6, "entropy_at_298_K_J_per_mol_K": 416, "strongest_harmonic_infrared_bands_[cm⁻¹,km/mol]": [[159, 18], [357, 88], [384, 114], [392, 106], [793, 10]], "atoms_Å": "W 0.000 0.000 0.000; H -1.458 0.741 0.256; Cl -1.487 -0.976 -1.441; Cl 0.323 2.220 0.162; Cl 1.812 -0.376 1.345; Cl 1.385 -0.077 -1.818; Cl -1.087 -1.224 1.603"}}, {"species": "HCl", "name": "hydrogen chloride", "formula": "HCl", "smiles": "Cl", "spin": "singlet"}], "run_times": ["search over shapes, conformers and spins, with the learned potential OrbMol-v2, 4 runs (2 to 7 atoms): 9 to 26 s each on 4 vCPUs (AMD EPYC).", "PBE0-D3(BJ) relaxations and vibrations, in the DFT code, 2 runs (7 atoms): 373 to 436 s each on 8 vCPUs (AMD EPYC).", "single points in four functionals, with PBE0's charges and bond orders, in the DFT code, 3 runs (7 to 9 atoms): 51 to 144 s each on 8 vCPUs (AMD EPYC).", "PBE0-D3(BJ) relaxations and vibrations, in the DFT code, 2 runs (2 atoms): 3 to 4 s each on 4 vCPUs (AMD EPYC).", "single points in four functionals, with PBE0's charges and bond orders, in the DFT code, 2 runs (2 atoms): 8 to 10 s each on 4 vCPUs (AMD EPYC).", "PBE0 single points without and with spin–orbit coupling, in the DFT code, 5 runs (2 to 9 atoms): 3 to 22 s each on 4 vCPUs (AMD EPYC).", "CCSD(T) in a triple-zeta basis, and MP2 in a quadruple-zeta one, in the DFT code, 3 runs (7 to 9 atoms): 63 to 189 s each on 16 vCPUs (AMD EPYC).", "CCSD(T) in a triple-zeta basis, and MP2 in a quadruple-zeta one, in the DFT code, 2 runs (2 atoms): 3 s each on 4 vCPUs (AMD EPYC).", "search for the saddle point, with the learned potential OrbMol-v2 (9 atoms): 61 s on 4 vCPUs (AMD EPYC).", "PBE0-D3(BJ) saddle search and vibrations, in the DFT code (9 atoms): 584 s on 8 vCPUs (AMD EPYC)."]}